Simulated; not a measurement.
{"material": "amorphous Al₀.₅Ho₀.₅O₁.₂₉N₀.₁₄ on 4H-SiC", "family": "amorphous insulators on GaN and silicon carbide", "design": {"channel": "4H-SiC", "host": "Ho", "guest": "Al", "share": 0.5, "nitrogen": 0.1}, "what": "one periodic stack of amorphous Al₀.₅Ho₀.₅O₁.₂₉N₀.₁₄ and 4H-SiC(0001), with two interfaces", "formula": "Al22Ho22C120H24N8O66Si120", "method": "Quenched from the melt with the learned potential PET-MAD, and partly relaxed in r²SCAN (our DFT code) with the channel's inner planes held. The barriers use this stack's line-up, HSE06 edges for the channel, and dielectric-dependent PBE0 edges for the vibrating glass. The channel is two mirrored halves, whose backs are capped with hydrogen and face each other across a gap.", "check_against_measurements": {"summary": "Barriers for holes were compared with 18 photoemission values from three groups, mostly of simple oxides on GaN. A change of insulator within one group's values was 0.63 eV off, against 1.03 eV for predicting no change, but among the metal oxides alone it was hardly better than predicting no change. Barriers for electrons failed the same check (1.6 eV off, no better than no change), and oxynitrides, the interface's own dipole and the other properties are unchecked.", "properties": {"barrier for holes": {"bar": "missed, with an error in a change of 0.63 eV, where 0.5 was allowed and predicting no change gives 1.03", "least_change_taken_as_resolved": "0.65 eV"}}, "failed": {"barrier for electrons": "an error in a change of 1.63 eV, against a bar of 0.50 and 1.60 for predicting no change"}}, "known_limit": "Against 12 measured cases on GaN and SiC, ten of this method's conduction edges were within about 0.8 eV, as often high as low. MgO's was about 3 eV too low, and that of an oxide of Al and Ti 1.5 eV too high. So a change in the barrier for electrons between insulators was no better than predicting none. Where our DFT code holds a lanthanide's 4f shell in the core, it uses pslibrary's PAW files with an added f projector. That projector was set by agreement with VASP, so a repeat in VASP isn't wholly independent.", "caveats": ["The learned potential treated Ho as Y. DFT has Ho with its 4f shell in the core, so the edges leave out any 4f levels.", "By our own rule, a cell is partly crystallised if its cations' strongest Bragg peak is over half a perfect crystal's. Glassy ones have 0.15 to 0.4 of it, and some lie between.", "The hybrid's gaps of these glasses can miss those of real films by about 2 eV either way. Silica's is 9.9 eV against a measured 8.9 (Afanas'ev and Stesmans, 2000), and MgO's barriers on GaN are 2.3 eV for holes and 0.1 for electrons, against a measured 1.2 and 2.8 (Supardan and colleagues, 2019)."], "against_photoemission": "This very pair wasn't compared. In the check's Al₂O₃ on 4H-SiC, the insulator's conduction edge over the channel's valence edge is 0.82 eV below one group's measured value, and the barrier for holes is 0.71 eV above one group's measured value. In the check's Al₂Hf₂O₇ on 4H-SiC, the insulator's conduction edge over the channel's valence edge is 0.24 eV below one group's measured value, and the barrier for holes is 1.01 eV above one group's measured value. Nitrogen moves the valence edge, and this design may miss by another amount.", "quench_ps": 13.8, "partly_crystallised": false, "strongest_bragg_peak_of_the_cations": 0.179, "barriers_ev": {"electrons": 0.446, "holes": 1.732}, "r2scan_gap_at_one_k_point_ev": 2.826, "largest_force_left_ev_angstrom": 0.044, "structure_from_learned_potential": {"lattice_angstrom": [[9.228, 5.328, 0.0], [-9.228, 5.328, 0.0], [0.0, 0.0, 45.369]], "sites_fractional": [["Si", 0.0036, 0.5037, 0.6064], ["Si", 0.1697, 0.836, 0.6033], ["Si", 0.0007, 0.0048, 0.6023], ["Si", 0.1646, 0.3314, 0.605], ["Si", 0.338, 0.6678, 0.6037], ["Si", 0.3336, 0.169, 0.6046], ["Si", 0.5038, 0.499, 0.6037], ["Si", 0.6672, 0.8306, 0.6031], ["Si", 0.5027, 0.9987, 0.6062], ["Si", 0.6689, 0.3372, 0.605], ["Si", 0.837, 0.6706, 0.6035], ["Si", 0.8341, 0.1666, 0.6032], ["C", 0.1694, 0.6683, 0.5909], ["C", 0.3368, 0.0017, 0.5912], ["C", 0.1679, 0.1691, 0.5899], ["C", 0.3341, 0.4982, 0.591], ["C", 0.5018, 0.8343, 0.5899], ["C", 0.5017, 0.3332, 0.59], ["C", 0.6692, 0.6659, 0.5899], ["C", 0.8333, 0.0001, 0.5891], ["C", 0.6669, 0.1682, 0.5911], ["C", 0.837, 0.503, 0.5913], ["C", 0.0028, 0.8366, 0.5899], ["C", 0.0009, 0.3358, 0.5912], ["Si", 0.1669, 0.6668, 0.5489], ["Si", 0.3344, 0.0004, 0.549], ["Si", 0.1671, 0.1675, 0.5484], ["Si", 0.3332, 0.4993, 0.5489], ["Si", 0.5001, 0.8339, 0.5486], ["Si", 0.5003, 0.3331, 0.5486], ["Si", 0.667, 0.6663, 0.5483], ["Si", 0.8331, 0.0, 0.548], ["Si", 0.6661, 0.1667, 0.5491], ["Si", 0.834, 0.5003, 0.5491], ["Si", 0.0004, 0.8338, 0.5482], ["Si", 0.0002, 0.3341, 0.549], ["C", 0.1667, 0.5, 0.5348], ["C", 0.3333, 0.8333, 0.5348], ["C", 0.1667, 1.0, 0.5348], ["C", 0.3333, 0.3333, 0.5348], ["C", 0.5, 0.6667, 0.5348], ["C", 0.5, 0.1667, 0.5348], ["C", 0.6667, 0.5, 0.5348], ["C", 0.8333, 0.8333, 0.5348], ["C", 0.6667, 1.0, 0.5348], ["C", 0.8333, 0.3333, 0.5348], ["C", 0.0, 0.6667, 0.5348], ["C", 0.0, 0.1667, 0.5348], ["Si", 0.1667, 0.5, 0.493], ["Si", 0.3333, 0.8333, 0.493], ["Si", 0.1667, 1.0, 0.493], ["Si", 0.3333, 0.3333, 0.493], ["Si", 0.5, 0.6667, 0.493], ["Si", 0.5, 0.1667, 0.493], ["Si", 0.6667, 0.5, 0.493], ["Si", 0.8333, 0.8333, 0.493], ["Si", 0.6667, 1.0, 0.493], ["Si", 0.8333, 0.3333, 0.493], ["Si", 0.0, 0.6667, 0.493], ["Si", 0.0, 0.1667, 0.493], ["C", 0.1667, 0.6667, 0.4791], ["C", 0.3333, 0.0, 0.4791], ["C", 0.1667, 0.1667, 0.4791], ["C", 0.3333, 0.5, 0.4791], ["C", 0.5, 0.8333, 0.4791], ["C", 0.5, 0.3333, 0.4791], ["C", 0.6667, 0.6667, 0.4791], ["C", 0.8333, 0.0, 0.4791], ["C", 0.6667, 0.1667, 0.4791], ["C", 0.8333, 0.5, 0.4791], ["C", 0.0, 0.8333, 0.4791], ["C", 0.0, 0.3333, 0.4791], ["Si", 0.1667, 0.6667, 0.4375], ["Si", 0.3333, 0.0, 0.4375], ["Si", 0.1667, 0.1667, 0.4375], ["Si", 0.3333, 0.5, 0.4375], ["Si", 0.5, 0.8333, 0.4375], ["Si", 0.5, 0.3333, 0.4375], ["Si", 0.6667, 0.6667, 0.4375], ["Si", 0.8333, 0.0, 0.4375], ["Si", 0.6667, 0.1667, 0.4375], ["Si", 0.8333, 0.5, 0.4375], ["Si", 0.0, 0.8333, 0.4375], ["Si", 0.0, 0.3333, 0.4375], ["C", 1.0, 0.5, 0.4238], ["C", 0.1667, 0.8333, 0.4238], ["C", 0.0, 0.0, 0.4238], ["C", 0.1667, 0.3333, 0.4238], ["C", 0.3333, 0.6667, 0.4238], ["C", 0.3333, 0.1667, 0.4238], ["C", 0.5, 0.5, 0.4238], ["C", 0.6667, 0.8333, 0.4238], ["C", 0.5, 1.0, 0.4238], ["C", 0.6667, 0.3333, 0.4238], ["C", 0.8333, 0.6667, 0.4238], ["C", 0.8333, 0.1667, 0.4238], ["Si", 1.0, 0.5, 0.382], ["Si", 0.1667, 0.8333, 0.382], ["Si", 0.0, 0.0, 0.382], ["Si", 0.1667, 0.3333, 0.382], ["Si", 0.3333, 0.6667, 0.382], ["Si", 0.3333, 0.1667, 0.382], ["Si", 0.5, 0.5, 0.382], ["Si", 0.6667, 0.8333, 0.382], ["Si", 0.5, 1.0, 0.382], ["Si", 0.6667, 0.3333, 0.382], ["Si", 0.8333, 0.6667, 0.382], ["Si", 0.8333, 0.1667, 0.382], ["C", 0.1667, 0.6667, 0.3681], ["C", 0.3333, 0.0, 0.3681], ["C", 0.1667, 0.1667, 0.3681], ["C", 0.3333, 0.5, 0.3681], ["C", 0.5, 0.8333, 0.3681], ["C", 0.5, 0.3333, 0.3681], ["C", 0.6667, 0.6667, 0.3681], ["C", 0.8333, 0.0, 0.3681], ["C", 0.6667, 0.1667, 0.3681], ["C", 0.8333, 0.5, 0.3681], ["C", 0.0, 0.8333, 0.3681], ["C", 0.0, 0.3333, 0.3681], ["H", 0.1667, 0.6667, 0.3446], ["H", 0.3333, 0.0, 0.3446], ["H", 0.1667, 0.1667, 0.3446], ["H", 0.3333, 0.5, 0.3446], ["H", 0.5, 0.8333, 0.3446], ["H", 0.5, 0.3333, 0.3446], ["H", 0.6667, 0.6667, 0.3446], ["H", 0.8333, 0.0, 0.3446], ["H", 0.6667, 0.1667, 0.3446], ["H", 0.8333, 0.5, 0.3446], ["H", 0.0, 0.8333, 0.3446], ["H", 0.0, 0.3333, 0.3446], ["Si", 0.0026, 0.5002, 0.0006], ["Si", 0.1558, 0.8302, 0.999], ["Si", 0.9992, 0.0051, 0.0013], ["Si", 0.1653, 0.332, 0.9999], ["Si", 0.3299, 0.6675, 0.001], ["Si", 0.3315, 0.1648, 0.999], ["Si", 0.4977, 0.5073, 0.9965], ["Si", 0.6692, 0.8399, 0.0022], ["Si", 0.4986, 0.0002, 0.9991], ["Si", 0.6654, 0.339, 0.999], ["Si", 0.8314, 0.6718, 0.001], ["Si", 0.8317, 0.175, 0.9989], ["C", 0.1644, 0.669, 0.0139], ["C", 0.3294, 0.9973, 0.0125], ["C", 0.1675, 0.1679, 0.0141], ["C", 0.3307, 0.5003, 0.0134], ["C", 0.4985, 0.835, 0.0143], ["C", 0.4975, 0.3372, 0.0115], ["C", 0.6641, 0.6686, 0.0141], ["C", 0.8345, 0.0087, 0.0137], ["C", 0.6639, 0.1702, 0.013], ["C", 0.8344, 0.5033, 0.0132], ["C", 0.9968, 0.8373, 0.0146], ["C", 0.9997, 0.3339, 0.0139], ["Si", 0.1664, 0.6673, 0.0556], ["Si", 0.3326, 0.9994, 0.0549], ["Si", 0.1672, 0.167, 0.0556], ["Si", 0.3333, 0.4998, 0.0551], ["Si", 0.4994, 0.8336, 0.0557], ["Si", 0.4995, 0.3343, 0.0545], ["Si", 0.6656, 0.6663, 0.0555], ["Si", 0.8338, 0.002, 0.0557], ["Si", 0.6661, 0.1673, 0.0551], ["Si", 0.8334, 0.5004, 0.0553], ["Si", 0.9997, 0.8341, 0.0559], ["Si", 0.9999, 0.3332, 0.0556], ["C", 0.1667, 0.5, 0.0693], ["C", 0.3333, 0.8333, 0.0693], ["C", 0.1667, 1.0, 0.0693], ["C", 0.3333, 0.3333, 0.0693], ["C", 0.5, 0.6667, 0.0693], ["C", 0.5, 0.1667, 0.0693], ["C", 0.6667, 0.5, 0.0693], ["C", 0.8333, 0.8333, 0.0693], ["C", 0.6667, 1.0, 0.0693], ["C", 0.8333, 0.3333, 0.0693], ["C", 0.0, 0.6667, 0.0693], ["C", 0.0, 0.1667, 0.0693], ["Si", 0.1667, 0.5, 0.111], ["Si", 0.3333, 0.8333, 0.111], ["Si", 0.1667, 1.0, 0.111], ["Si", 0.3333, 0.3333, 0.111], ["Si", 0.5, 0.6667, 0.111], ["Si", 0.5, 0.1667, 0.111], ["Si", 0.6667, 0.5, 0.111], ["Si", 0.8333, 0.8333, 0.111], ["Si", 0.6667, 1.0, 0.111], ["Si", 0.8333, 0.3333, 0.111], ["Si", 0.0, 0.6667, 0.111], ["Si", 0.0, 0.1667, 0.111], ["C", 0.1667, 0.6667, 0.1249], ["C", 0.3333, 0.0, 0.1249], ["C", 0.1667, 0.1667, 0.1249], ["C", 0.3333, 0.5, 0.1249], ["C", 0.5, 0.8333, 0.1249], ["C", 0.5, 0.3333, 0.1249], ["C", 0.6667, 0.6667, 0.1249], ["C", 0.8333, 0.0, 0.1249], ["C", 0.6667, 0.1667, 0.1249], ["C", 0.8333, 0.5, 0.1249], ["C", 0.0, 0.8333, 0.1249], ["C", 0.0, 0.3333, 0.1249], ["Si", 0.1667, 0.6667, 0.1665], ["Si", 0.3333, 0.0, 0.1665], ["Si", 0.1667, 0.1667, 0.1665], ["Si", 0.3333, 0.5, 0.1665], ["Si", 0.5, 0.8333, 0.1665], ["Si", 0.5, 0.3333, 0.1665], ["Si", 0.6667, 0.6667, 0.1665], ["Si", 0.8333, 0.0, 0.1665], ["Si", 0.6667, 0.1667, 0.1665], ["Si", 0.8333, 0.5, 0.1665], ["Si", 0.0, 0.8333, 0.1665], ["Si", 0.0, 0.3333, 0.1665], ["C", 1.0, 0.5, 0.1802], ["C", 0.1667, 0.8333, 0.1802], ["C", 0.0, 0.0, 0.1802], ["C", 0.1667, 0.3333, 0.1802], ["C", 0.3333, 0.6667, 0.1802], ["C", 0.3333, 0.1667, 0.1802], ["C", 0.5, 0.5, 0.1802], ["C", 0.6667, 0.8333, 0.1802], ["C", 0.5, 1.0, 0.1802], ["C", 0.6667, 0.3333, 0.1802], ["C", 0.8333, 0.6667, 0.1802], ["C", 0.8333, 0.1667, 0.1802], ["Si", 1.0, 0.5, 0.222], ["Si", 0.1667, 0.8333, 0.222], ["Si", 0.0, 0.0, 0.222], ["Si", 0.1667, 0.3333, 0.222], ["Si", 0.3333, 0.6667, 0.222], ["Si", 0.3333, 0.1667, 0.222], ["Si", 0.5, 0.5, 0.222], ["Si", 0.6667, 0.8333, 0.222], ["Si", 0.5, 1.0, 0.222], ["Si", 0.6667, 0.3333, 0.222], ["Si", 0.8333, 0.6667, 0.222], ["Si", 0.8333, 0.1667, 0.222], ["C", 0.1667, 0.6667, 0.2359], ["C", 0.3333, 0.0, 0.2359], ["C", 0.1667, 0.1667, 0.2359], ["C", 0.3333, 0.5, 0.2359], ["C", 0.5, 0.8333, 0.2359], ["C", 0.5, 0.3333, 0.2359], ["C", 0.6667, 0.6667, 0.2359], ["C", 0.8333, 0.0, 0.2359], ["C", 0.6667, 0.1667, 0.2359], ["C", 0.8333, 0.5, 0.2359], ["C", 0.0, 0.8333, 0.2359], ["C", 0.0, 0.3333, 0.2359], ["H", 0.1667, 0.6667, 0.2595], ["H", 0.3333, 0.0, 0.2595], ["H", 0.1667, 0.1667, 0.2595], ["H", 0.3333, 0.5, 0.2595], ["H", 0.5, 0.8333, 0.2595], ["H", 0.5, 0.3333, 0.2595], ["H", 0.6667, 0.6667, 0.2595], ["H", 0.8333, 0.0, 0.2595], ["H", 0.6667, 0.1667, 0.2595], ["H", 0.8333, 0.5, 0.2595], ["H", 0.0, 0.8333, 0.2595], ["H", 0.0, 0.3333, 0.2595], ["O", 0.1549, 0.3218, 0.6415], ["N", 0.5111, 0.9912, 0.6448], ["Ho", 0.6113, 0.5319, 0.8391], ["Al", 0.8336, 0.8555, 0.8825], ["O", 0.6387, 0.4034, 0.7632], ["Ho", 0.646, 0.7908, 0.7147], ["O", 0.1908, 0.9583, 0.8048], ["O", 0.533, 0.0613, 0.8054], ["Al", 0.9775, 0.8528, 0.9434], ["O", 0.6657, 0.736, 0.865], ["O", 0.8445, 0.0205, 0.8915], ["O", 0.2476, 0.1929, 0.861], ["Al", 0.1667, 0.0221, 0.8797], ["O", 0.3785, 0.5229, 0.8827], ["Al", 0.0078, 0.8533, 0.6535], ["O", 0.0161, 0.4925, 0.9642], ["Al", 0.0505, 0.6382, 0.9405], ["O", 0.1284, 0.0032, 0.9184], ["Ho", 0.3219, 0.949, 0.9333], ["O", 0.583, 0.3405, 0.7018], ["Ho", 0.8288, 0.2965, 0.7345], ["O", 0.5426, 0.3855, 0.8833], ["O", 0.8732, 0.5099, 0.9231], ["O", 0.3426, 0.6652, 0.6398], ["O", 0.3113, 0.9793, 0.8798], ["O", 0.3341, 0.6674, 0.9646], ["O", 0.7125, 0.6585, 0.7958], ["Al", 0.1833, 0.0422, 0.711], ["O", 0.017, 0.9005, 0.6909], ["O", 0.513, 0.5017, 0.6398], ["O", 0.3923, 0.452, 0.8208], ["O", 0.9297, 0.3232, 0.6913], ["Ho", 0.449, 0.3746, 0.7355], ["O", 0.8352, 0.5782, 0.8454], ["Ho", 0.9607, 0.4484, 0.8075], ["Al", 0.5932, 0.7124, 0.7802], ["Al", 0.0939, 0.2625, 0.7465], ["O", 0.76, 0.9898, 0.6884], ["N", 0.5051, 0.5364, 0.9588], ["O", 0.8529, 0.6921, 0.6406], ["Al", 0.0258, 0.5039, 0.6803], ["O", 0.0055, 0.0114, 0.964], ["Ho", 0.9622, 0.5333, 0.8787], ["O", 0.4499, 0.819, 0.7124], ["O", 0.9059, 0.1494, 0.7505], ["O", 0.8267, 0.1938, 0.9624], ["Al", 0.2585, 0.7898, 0.875], ["Al", 0.975, 0.7628, 0.7194], ["O", 0.7959, 0.6748, 0.732], ["Al", 0.4967, 0.7152, 0.8793], ["Ho", 0.9866, 0.1601, 0.6758], ["Ho", 0.3091, 0.2132, 0.8121], ["O", 0.0115, 0.5151, 0.6421], ["N", 0.3329, 0.0044, 0.7026], ["Al", 0.2402, 0.4402, 0.804], ["Al", 0.7958, 0.3221, 0.9394], ["O", 0.5214, 0.5606, 0.6976], ["N", 0.1227, 0.812, 0.9609], ["Al", 0.1748, 0.1652, 0.9443], ["Ho", 0.3114, 0.8082, 0.6718], ["O", 0.8375, 0.3217, 0.8502], ["Al", 0.2461, 0.9721, 0.7682], ["Ho", 0.9808, 0.7734, 0.8214], ["O", 0.5518, 0.8134, 0.8035], ["Ho", 0.695, 0.0115, 0.9277], ["Ho", 0.2335, 0.4888, 0.9253], ["Al", 0.4431, 0.9681, 0.7294], ["N", 0.6913, 0.2035, 0.9081], ["O", 0.3138, 0.1458, 0.9625], ["Ho", 0.7081, 0.0363, 0.7811], ["O", 0.409, 0.7917, 0.8585], ["O", 0.0439, 0.3916, 0.8973], ["O", 0.5416, 0.3025, 0.8212], ["O", 0.1579, 0.8393, 0.6405], ["Ho", 0.6753, 0.5343, 0.9305], ["O", 0.6672, 0.8317, 0.6388], ["Al", 0.7744, 0.5858, 0.7673], ["O", 0.1019, 0.9144, 0.7425], ["O", 0.2475, 0.2877, 0.9146], ["O", 0.9979, 0.9137, 0.8609], ["O", 0.3318, 0.1729, 0.6401], ["O", 0.0744, 0.4234, 0.7467], ["O", 0.2299, 0.5945, 0.7939], ["O", 0.7785, 0.2831, 0.7848], ["O", 0.9778, 0.6241, 0.6984], ["O", 0.8502, 0.7656, 0.9135], ["O", 0.6707, 0.852, 0.9662], ["O", 0.0009, 0.0021, 0.6389], ["Ho", 0.6037, 0.2156, 0.8661], ["O", 0.0799, 0.3383, 0.8248], ["Al", 0.6778, 0.9863, 0.6547], ["Ho", 0.4866, 0.1709, 0.6686], ["N", 0.5133, 0.789, 0.9153], ["O", 0.3244, 0.8622, 0.7602], ["O", 0.388, 0.1606, 0.7679], ["O", 0.4997, 0.9968, 0.963], ["O", 0.1317, 0.7118, 0.8446], ["Ho", 0.3355, 0.4902, 0.6676], ["Al", 0.3594, 0.3491, 0.884], ["Al", 0.5106, 0.7097, 0.9502], ["O", 0.6126, 0.096, 0.7429], ["O", 0.6679, 0.3499, 0.6412], ["O", 0.8283, 0.1458, 0.6392], ["O", 0.4595, 0.5899, 0.7549], ["N", 0.1858, 0.2206, 0.7135], ["N", 0.1695, 0.6974, 0.9084], ["Al", 0.5833, 0.2361, 0.7871], ["O", 0.2103, 0.5801, 0.6924], ["O", 0.7074, 0.8587, 0.7575], ["Ho", 0.9651, 0.2264, 0.867], ["O", 0.9432, 0.6238, 0.7818], ["Ho", 0.3648, 0.828, 0.8126], ["Ho", 0.6841, 0.5234, 0.6728], ["Ho", 0.2733, 0.6285, 0.7441], ["O", 0.6781, 0.3563, 0.9626], ["O", 0.1608, 0.3121, 0.9638], ["O", 0.8373, 0.6891, 0.9649], ["O", 0.2201, 0.305, 0.7764]]}, "structure_after_r2scan": {"lattice_angstrom": [[9.228, 5.328, 0.0], [-9.228, 5.328, 0.0], [0.0, 0.0, 45.369]], "sites_fractional": [["Si", 0.0026, 0.5007, 0.6065], ["Si", 0.1692, 0.8335, 0.6035], ["Si", 0.0002, 0.0021, 0.6026], ["Si", 0.164, 0.3291, 0.6051], ["Si", 0.3375, 0.6657, 0.6035], ["Si", 0.3329, 0.1667, 0.6046], ["Si", 0.503, 0.4971, 0.6035], ["Si", 0.6667, 0.8287, 0.6031], ["Si", 0.5026, 0.9962, 0.6063], ["Si", 0.6677, 0.3343, 0.6049], ["Si", 0.8357, 0.6678, 0.6036], ["Si", 0.834, 0.1644, 0.6035], ["C", 0.1686, 0.6661, 0.591], ["C", 0.3362, 0.9996, 0.5913], ["C", 0.1671, 0.1667, 0.5901], ["C", 0.3334, 0.4963, 0.591], ["C", 0.5014, 0.8321, 0.5898], ["C", 0.5008, 0.3311, 0.59], ["C", 0.6687, 0.6643, 0.5899], ["C", 0.8333, 0.9981, 0.5893], ["C", 0.6671, 0.1663, 0.5913], ["C", 0.8361, 0.5007, 0.5914], ["C", 0.0021, 0.8342, 0.5901], ["C", 0.0003, 0.3336, 0.5913], ["Si", 0.1668, 0.6664, 0.5489], ["Si", 0.3345, 1.0, 0.5491], ["Si", 0.1669, 0.1671, 0.5486], ["Si", 0.333, 0.4988, 0.5489], ["Si", 0.5001, 0.8336, 0.5486], ["Si", 0.5, 0.3327, 0.5487], ["Si", 0.667, 0.6661, 0.5484], ["Si", 0.8332, 0.9997, 0.5482], ["Si", 0.6661, 0.1663, 0.5492], ["Si", 0.8338, 0.4999, 0.5491], ["Si", 0.0003, 0.8334, 0.5483], ["Si", 0.0, 0.3336, 0.5491], ["C", 0.1667, 0.5, 0.5348], ["C", 0.3333, 0.8333, 0.5348], ["C", 0.1667, 1.0, 0.5348], ["C", 0.3333, 0.3333, 0.5348], ["C", 0.5, 0.6667, 0.5348], ["C", 0.5, 0.1667, 0.5348], ["C", 0.6667, 0.5, 0.5348], ["C", 0.8333, 0.8333, 0.5348], ["C", 0.6667, 1.0, 0.5348], ["C", 0.8333, 0.3333, 0.5348], ["C", 0.0, 0.6667, 0.5348], ["C", 0.0, 0.1667, 0.5348], ["Si", 0.1667, 0.5, 0.493], ["Si", 0.3333, 0.8333, 0.493], ["Si", 0.1667, 1.0, 0.493], ["Si", 0.3333, 0.3333, 0.493], ["Si", 0.5, 0.6667, 0.493], ["Si", 0.5, 0.1667, 0.493], ["Si", 0.6667, 0.5, 0.493], ["Si", 0.8333, 0.8333, 0.493], ["Si", 0.6667, 1.0, 0.493], ["Si", 0.8333, 0.3333, 0.493], ["Si", 0.0, 0.6667, 0.493], ["Si", 0.0, 0.1667, 0.493], ["C", 0.1667, 0.6667, 0.4791], ["C", 0.3333, 0.0, 0.4791], ["C", 0.1667, 0.1667, 0.4791], ["C", 0.3333, 0.5, 0.4791], ["C", 0.5, 0.8333, 0.4791], ["C", 0.5, 0.3333, 0.4791], ["C", 0.6667, 0.6667, 0.4791], ["C", 0.8333, 0.0, 0.4791], ["C", 0.6667, 0.1667, 0.4791], ["C", 0.8333, 0.5, 0.4791], ["C", 0.0, 0.8333, 0.4791], ["C", 0.0, 0.3333, 0.4791], ["Si", 0.1667, 0.6667, 0.4375], ["Si", 0.3333, 0.0, 0.4375], ["Si", 0.1667, 0.1667, 0.4375], ["Si", 0.3333, 0.5, 0.4375], ["Si", 0.5, 0.8333, 0.4375], ["Si", 0.5, 0.3333, 0.4375], ["Si", 0.6667, 0.6667, 0.4375], ["Si", 0.8333, 0.0, 0.4375], ["Si", 0.6667, 0.1667, 0.4375], ["Si", 0.8333, 0.5, 0.4375], ["Si", 0.0, 0.8333, 0.4375], ["Si", 0.0, 0.3333, 0.4375], ["C", 1.0, 0.5, 0.4238], ["C", 0.1667, 0.8333, 0.4238], ["C", 0.0, 0.0, 0.4238], ["C", 0.1667, 0.3333, 0.4238], ["C", 0.3333, 0.6667, 0.4238], ["C", 0.3333, 0.1667, 0.4238], ["C", 0.5, 0.5, 0.4238], ["C", 0.6667, 0.8333, 0.4238], ["C", 0.5, 1.0, 0.4238], ["C", 0.6667, 0.3333, 0.4238], ["C", 0.8333, 0.6667, 0.4238], ["C", 0.8333, 0.1667, 0.4238], ["Si", 1.0, 0.5, 0.382], ["Si", 0.1667, 0.8333, 0.382], ["Si", 0.0, 0.0, 0.382], ["Si", 0.1667, 0.3333, 0.382], ["Si", 0.3333, 0.6667, 0.382], ["Si", 0.3333, 0.1667, 0.382], ["Si", 0.5, 0.5, 0.382], ["Si", 0.6667, 0.8333, 0.382], ["Si", 0.5, 1.0, 0.382], ["Si", 0.6667, 0.3333, 0.382], ["Si", 0.8333, 0.6667, 0.382], ["Si", 0.8333, 0.1667, 0.382], ["C", 0.1667, 0.6667, 0.3681], ["C", 0.3333, 0.0, 0.3681], ["C", 0.1667, 0.1667, 0.3681], ["C", 0.3333, 0.5, 0.3681], ["C", 0.5, 0.8333, 0.3681], ["C", 0.5, 0.3333, 0.3681], ["C", 0.6667, 0.6667, 0.3681], ["C", 0.8333, 0.0, 0.3681], ["C", 0.6667, 0.1667, 0.3681], ["C", 0.8333, 0.5, 0.3681], ["C", 0.0, 0.8333, 0.3681], ["C", 0.0, 0.3333, 0.3681], ["H", 0.1667, 0.6667, 0.3446], ["H", 0.3333, 0.0, 0.3446], ["H", 0.1667, 0.1667, 0.3446], ["H", 0.3333, 0.5, 0.3446], ["H", 0.5, 0.8333, 0.3446], ["H", 0.5, 0.3333, 0.3446], ["H", 0.6667, 0.6667, 0.3446], ["H", 0.8333, 0.0, 0.3446], ["H", 0.6667, 0.1667, 0.3446], ["H", 0.8333, 0.5, 0.3446], ["H", 0.0, 0.8333, 0.3446], ["H", 0.0, 0.3333, 0.3446], ["Si", 0.0035, 0.4983, 0.0007], ["Si", 0.1561, 0.8276, 0.9987], ["Si", 0.9987, 0.0028, 0.0012], ["Si", 0.1651, 0.3298, 0.9998], ["Si", 0.3305, 0.6652, 0.0007], ["Si", 0.3314, 0.1624, 0.9991], ["Si", 0.4981, 0.5052, 0.9969], ["Si", 0.6689, 0.8382, 0.0021], ["Si", 0.4977, 0.9975, 0.999], ["Si", 0.6649, 0.3371, 0.9993], ["Si", 0.8314, 0.6694, 0.0011], ["Si", 0.8305, 0.1726, 0.9987], ["C", 0.1654, 0.6676, 0.0139], ["C", 0.3292, 0.9956, 0.0126], ["C", 0.1672, 0.1658, 0.014], ["C", 0.3303, 0.4982, 0.0134], ["C", 0.4985, 0.8331, 0.0143], ["C", 0.4971, 0.3348, 0.0117], ["C", 0.6649, 0.6676, 0.0142], ["C", 0.8343, 0.0069, 0.0135], ["C", 0.6632, 0.1682, 0.0129], ["C", 0.8346, 0.5014, 0.0132], ["C", 0.9971, 0.8355, 0.0144], ["C", 0.9992, 0.3313, 0.0138], ["Si", 0.1667, 0.6672, 0.0555], ["Si", 0.3323, 0.9987, 0.0548], ["Si", 0.1671, 0.1666, 0.0555], ["Si", 0.333, 0.4993, 0.0551], ["Si", 0.4993, 0.8331, 0.0556], ["Si", 0.4992, 0.3338, 0.0545], ["Si", 0.6657, 0.6661, 0.0555], ["Si", 0.8337, 0.0018, 0.0555], ["Si", 0.6659, 0.1669, 0.0549], ["Si", 0.8336, 0.5001, 0.0552], ["Si", 0.9998, 0.8339, 0.0557], ["Si", 0.9997, 0.3326, 0.0554], ["C", 0.1667, 0.5, 0.0693], ["C", 0.3333, 0.8333, 0.0693], ["C", 0.1667, 1.0, 0.0693], ["C", 0.3333, 0.3333, 0.0693], ["C", 0.5, 0.6667, 0.0693], ["C", 0.5, 0.1667, 0.0693], ["C", 0.6667, 0.5, 0.0693], ["C", 0.8333, 0.8333, 0.0693], ["C", 0.6667, 1.0, 0.0693], ["C", 0.8333, 0.3333, 0.0693], ["C", 0.0, 0.6667, 0.0693], ["C", 0.0, 0.1667, 0.0693], ["Si", 0.1667, 0.5, 0.111], ["Si", 0.3333, 0.8333, 0.111], ["Si", 0.1667, 1.0, 0.111], ["Si", 0.3333, 0.3333, 0.111], ["Si", 0.5, 0.6667, 0.111], ["Si", 0.5, 0.1667, 0.111], ["Si", 0.6667, 0.5, 0.111], ["Si", 0.8333, 0.8333, 0.111], ["Si", 0.6667, 1.0, 0.111], ["Si", 0.8333, 0.3333, 0.111], ["Si", 0.0, 0.6667, 0.111], ["Si", 0.0, 0.1667, 0.111], ["C", 0.1667, 0.6667, 0.1249], ["C", 0.3333, 0.0, 0.1249], ["C", 0.1667, 0.1667, 0.1249], ["C", 0.3333, 0.5, 0.1249], ["C", 0.5, 0.8333, 0.1249], ["C", 0.5, 0.3333, 0.1249], ["C", 0.6667, 0.6667, 0.1249], ["C", 0.8333, 0.0, 0.1249], ["C", 0.6667, 0.1667, 0.1249], ["C", 0.8333, 0.5, 0.1249], ["C", 0.0, 0.8333, 0.1249], ["C", 0.0, 0.3333, 0.1249], ["Si", 0.1667, 0.6667, 0.1665], ["Si", 0.3333, 0.0, 0.1665], ["Si", 0.1667, 0.1667, 0.1665], ["Si", 0.3333, 0.5, 0.1665], ["Si", 0.5, 0.8333, 0.1665], ["Si", 0.5, 0.3333, 0.1665], ["Si", 0.6667, 0.6667, 0.1665], ["Si", 0.8333, 0.0, 0.1665], ["Si", 0.6667, 0.1667, 0.1665], ["Si", 0.8333, 0.5, 0.1665], ["Si", 0.0, 0.8333, 0.1665], ["Si", 0.0, 0.3333, 0.1665], ["C", 1.0, 0.5, 0.1802], ["C", 0.1667, 0.8333, 0.1802], ["C", 0.0, 0.0, 0.1802], ["C", 0.1667, 0.3333, 0.1802], ["C", 0.3333, 0.6667, 0.1802], ["C", 0.3333, 0.1667, 0.1802], ["C", 0.5, 0.5, 0.1802], ["C", 0.6667, 0.8333, 0.1802], ["C", 0.5, 1.0, 0.1802], ["C", 0.6667, 0.3333, 0.1802], ["C", 0.8333, 0.6667, 0.1802], ["C", 0.8333, 0.1667, 0.1802], ["Si", 1.0, 0.5, 0.222], ["Si", 0.1667, 0.8333, 0.222], ["Si", 0.0, 0.0, 0.222], ["Si", 0.1667, 0.3333, 0.222], ["Si", 0.3333, 0.6667, 0.222], ["Si", 0.3333, 0.1667, 0.222], ["Si", 0.5, 0.5, 0.222], ["Si", 0.6667, 0.8333, 0.222], ["Si", 0.5, 1.0, 0.222], ["Si", 0.6667, 0.3333, 0.222], ["Si", 0.8333, 0.6667, 0.222], ["Si", 0.8333, 0.1667, 0.222], ["C", 0.1667, 0.6667, 0.2359], ["C", 0.3333, 0.0, 0.2359], ["C", 0.1667, 0.1667, 0.2359], ["C", 0.3333, 0.5, 0.2359], ["C", 0.5, 0.8333, 0.2359], ["C", 0.5, 0.3333, 0.2359], ["C", 0.6667, 0.6667, 0.2359], ["C", 0.8333, 0.0, 0.2359], ["C", 0.6667, 0.1667, 0.2359], ["C", 0.8333, 0.5, 0.2359], ["C", 0.0, 0.8333, 0.2359], ["C", 0.0, 0.3333, 0.2359], ["H", 0.1667, 0.6667, 0.2595], ["H", 0.3333, 0.0, 0.2595], ["H", 0.1667, 0.1667, 0.2595], ["H", 0.3333, 0.5, 0.2595], ["H", 0.5, 0.8333, 0.2595], ["H", 0.5, 0.3333, 0.2595], ["H", 0.6667, 0.6667, 0.2595], ["H", 0.8333, 0.0, 0.2595], ["H", 0.6667, 0.1667, 0.2595], ["H", 0.8333, 0.5, 0.2595], ["H", 0.0, 0.8333, 0.2595], ["H", 0.0, 0.3333, 0.2595], ["O", 0.1557, 0.3199, 0.6418], ["N", 0.5108, 0.987, 0.6451], ["Ho", 0.6121, 0.513, 0.8379], ["Al", 0.8283, 0.8416, 0.882], ["O", 0.6364, 0.3883, 0.7624], ["Ho", 0.6486, 0.784, 0.7136], ["O", 0.1923, 0.9398, 0.805], ["O", 0.5306, 0.0454, 0.805], ["Al", 0.9782, 0.8483, 0.9434], ["O", 0.6625, 0.7143, 0.8647], ["O", 0.841, 0.009, 0.8898], ["O", 0.231, 0.1773, 0.8605], ["Al", 0.1596, 0.0071, 0.8791], ["O", 0.3708, 0.5122, 0.8833], ["Al", 0.0064, 0.8467, 0.6534], ["O", 0.0219, 0.4917, 0.9647], ["Al", 0.051, 0.631, 0.9406], ["O", 0.1265, 0.9968, 0.918], ["Ho", 0.323, 0.9509, 0.9333], ["O", 0.5769, 0.333, 0.7006], ["Ho", 0.8391, 0.2829, 0.7358], ["O", 0.5345, 0.3686, 0.8804], ["O", 0.8698, 0.497, 0.923], ["O", 0.3429, 0.6627, 0.6397], ["O", 0.3046, 0.9657, 0.8798], ["O", 0.3369, 0.663, 0.9643], ["O", 0.7073, 0.6416, 0.7954], ["Al", 0.1831, 0.0281, 0.7114], ["O", 0.0165, 0.8866, 0.6912], ["O", 0.5115, 0.499, 0.6396], ["O", 0.3865, 0.4317, 0.8228], ["O", 0.9316, 0.3136, 0.6917], ["Ho", 0.4509, 0.3643, 0.7345], ["O", 0.836, 0.5464, 0.8431], ["Ho", 0.9425, 0.4295, 0.8109], ["Al", 0.5902, 0.698, 0.7796], ["Al", 0.0964, 0.2458, 0.7472], ["O", 0.764, 0.986, 0.6885], ["N", 0.5087, 0.5335, 0.9593], ["O", 0.8504, 0.6868, 0.6408], ["Al", 0.0233, 0.4945, 0.6804], ["O", 0.0058, 0.0077, 0.9638], ["Ho", 0.9628, 0.5137, 0.8798], ["O", 0.454, 0.8097, 0.7111], ["O", 0.9069, 0.1362, 0.7523], ["O", 0.8219, 0.1885, 0.9621], ["Al", 0.2574, 0.777, 0.8752], ["Al", 0.9724, 0.749, 0.7197], ["O", 0.7946, 0.6654, 0.7328], ["Al", 0.4955, 0.7017, 0.8788], ["Ho", 0.9898, 0.1553, 0.6753], ["Ho", 0.3089, 0.1979, 0.8118], ["O", 0.0102, 0.5094, 0.6422], ["N", 0.3352, 0.9945, 0.7025], ["Al", 0.2375, 0.4269, 0.8048], ["Al", 0.7785, 0.3066, 0.939], ["O", 0.52, 0.5538, 0.6972], ["N", 0.124, 0.8082, 0.9604], ["Al", 0.1748, 0.1603, 0.9441], ["Ho", 0.3106, 0.8016, 0.6716], ["O", 0.8326, 0.2953, 0.8522], ["Al", 0.2478, 0.9563, 0.7683], ["Ho", 0.9865, 0.7549, 0.8219], ["O", 0.5531, 0.8002, 0.8037], ["Ho", 0.6963, 0.0029, 0.9269], ["Ho", 0.2326, 0.4797, 0.9255], ["Al", 0.4464, 0.9567, 0.7289], ["N", 0.6699, 0.1842, 0.9092], ["O", 0.313, 0.1405, 0.9625], ["Ho", 0.7034, 0.0214, 0.7812], ["O", 0.4083, 0.7805, 0.8586], ["O", 0.0404, 0.374, 0.8982], ["O", 0.5405, 0.2868, 0.8204], ["O", 0.1577, 0.8345, 0.6407], ["Ho", 0.6776, 0.534, 0.9313], ["O", 0.6666, 0.8294, 0.6389], ["Al", 0.7724, 0.5705, 0.7672], ["O", 0.1031, 0.8983, 0.7426], ["O", 0.2486, 0.2805, 0.9142], ["O", 0.9912, 0.8914, 0.8606], ["O", 0.3305, 0.1688, 0.6403], ["O", 0.0824, 0.4084, 0.7457], ["O", 0.2382, 0.5854, 0.7933], ["O", 0.7761, 0.2679, 0.7854], ["O", 0.9707, 0.6085, 0.699], ["O", 0.8496, 0.7593, 0.9138], ["O", 0.6696, 0.8496, 0.9661], ["O", 0.0007, 0.9972, 0.6393], ["Ho", 0.6001, 0.2003, 0.8656], ["O", 0.0761, 0.3344, 0.8256], ["Al", 0.679, 0.9838, 0.6551], ["Ho", 0.4825, 0.1629, 0.6681], ["N", 0.5228, 0.7807, 0.9145], ["O", 0.3283, 0.8489, 0.7597], ["O", 0.3861, 0.1458, 0.768], ["O", 0.4948, 0.9899, 0.963], ["O", 0.1289, 0.6945, 0.8453], ["Ho", 0.3367, 0.491, 0.6669], ["Al", 0.3535, 0.3388, 0.8823], ["Al", 0.5123, 0.7046, 0.9499], ["O", 0.6143, 0.0859, 0.7432], ["O", 0.6633, 0.3433, 0.6411], ["O", 0.8291, 0.1423, 0.6394], ["O", 0.4559, 0.5711, 0.755], ["N", 0.1857, 0.2048, 0.7145], ["N", 0.1676, 0.6809, 0.9084], ["Al", 0.5798, 0.2195, 0.786], ["O", 0.2092, 0.5747, 0.6921], ["O", 0.6973, 0.8451, 0.7566], ["Ho", 0.9758, 0.2152, 0.8667], ["O", 0.9388, 0.6049, 0.7825], ["Ho", 0.3653, 0.8119, 0.8125], ["Ho", 0.6782, 0.5148, 0.6716], ["Ho", 0.2762, 0.6154, 0.7441], ["O", 0.6746, 0.3543, 0.9628], ["O", 0.1625, 0.3082, 0.9636], ["O", 0.8377, 0.6844, 0.9649], ["O", 0.2139, 0.285, 0.7786]]}, "definitions": "The barrier for holes is the channel's valence edge less the insulator's, and that for electrons is the insulator's conduction edge less the channel's. By our own rule, the glass's valence edge passes over one filled level for every 20 anions, which in oxides usually puts it 0.2 to 0.7 eV under the highest, and with nitrogen can put it further. Its conduction edge passes over up to as many empty levels that are spread over fewer than ten atoms.", "run_times": ["r²SCAN and HSE06 on the channel's crystal in our DFT code (8 atoms): 8 s on 16 vCPUs (Intel Xeon).", "melt, quench and vibrations of the glass with PET-MAD, 6 runs (107 atoms): 2,493 to 2,924 s each on 4 vCPUs (AMD EPYC).", "r²SCAN relaxation of the glass in our DFT code, 6 runs (107 atoms): 210 to 555 s each on 16 vCPUs (Intel Xeon).", "levels of the glass in our DFT code, once with HSE06 and twice with dielectric-dependent PBE0, 6 runs (107 atoms): 309 to 579 s each on 16 vCPUs (Intel Xeon).", "melt and quench of the insulator on the channel with PET-MAD, 10 runs (286 atoms): 838 to 1,569 s each on 16 vCPUs (AMD EPYC, Intel Xeon).", "r²SCAN relaxation of the stack in our DFT code, 10 runs (382 atoms): 249 to 784 s each on 16 vCPUs (Intel Xeon)."]}